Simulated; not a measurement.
{"formula": "ZnTe", "space_group": "F-43m", "property": "the gap in a hybrid whose share of exact exchange follows the crystal's screening", "method": {"name": "a dielectric-dependent hybrid, starting from the crystal as relaxed in r²SCAN+rVV10", "program": "dft", "run_in": "DD-r²SCANH with spin–orbit coupling", "in_general": "DD-r²SCANH is r²SCAN with a share 1/ε∞ of exact exchange at every range. Elements beyond Ni bring spin–orbit coupling, except beside some lanthanides. Zero-point motion, narrowing wide gaps by up to 1 eV, is omitted. Allowing for both, over 39 solids (Riemelmoser et al., 2026, Nat. Commun. 17, 8323) its mean error was 0.1 eV for gaps under 4.5 eV and 0.4 above. HSE06 rivals it only below 2 eV. The DFT code gives the permittivity and the levels, and our own scripts find the band edges among them.", "caveats": ["This hybrid has no fitted number, but its authors chose r²SCAN as its base by agreement with measured band gaps, and this crystal may have been among those compared."]}, "notes": ["That share is the inverse of the electronic permittivity, which by perturbation theory in r²SCAN is 7.83."], "structure": {"cell": {"a": 6.082}, "sites": [["Zn", "4a", 0, 0, 0], ["Te", "4c", 0.25, 0.25, 0.25]], "relaxed_in": "r²SCAN+rVV10", "starting_structure": "a measured one from the Crystallography Open Database"}, "values": {"band_gap_by_DD-r²SCANH_in_eV": 2.29, "excess_of_the_least_direct_gap_over_the_band_gap_by_DD-r²SCANH_in_eV": 0, "electronic_permittivity_by_r²SCAN": 7.83}, "notes_on_the_results": {"notes": ["The DFT code calculated the crystal as relaxed in r²SCAN+rVV10, with no atom moved, in the dielectric-dependent hybrid DD-r²SCANH, which here is r²SCAN with 12.8% exact exchange at every range.", "Band gap in DD-r²SCANH, with spin–orbit coupling: 2.29 eV, direct, at Γ. Without the coupling the band gap is 2.59 eV."]}, "run_times": {"this_calculation": ["r²SCAN DFPT permittivity and Born charges with their ground state (2 atoms, 7×7×7 k-mesh, 8×8×8 k-mesh for the field's response in a reduced basis): 26 s on 4 vCPUs (Intel Xeon).", "r²SCAN-based global hybrid single point with band energies (2 atoms, 6×6×6 k-mesh, bands at 3 k-points): 22 s on 16 vCPUs (Intel Xeon).", "r²SCAN+SOC single point with band energies (2 atoms, 5×5×5 k-mesh, with a search for the band edges over many further k-points): 6 s on 4 vCPUs (Intel Xeon).", "r²SCAN-based global hybrid+SOC single point (2 atoms, 6×6×6 k-mesh): 18 s on 16 vCPUs (Intel Xeon).", "Together these used 13 vCPU-minutes."]}}